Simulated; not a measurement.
{"formula": "CaB6", "space_group": "Pm-3m", "property": "the elastic constants, and the bulk, shear and Young's moduli", "method": {"name": "small strains, starting from the crystal as relaxed in optB86b-vdW", "program": "VASP 6.6.1", "run_in": "optB86b-vdW", "as_run": ["VASP strained the relaxed crystal, in optB86b-vdW."], "in_general": "The cell is strained slightly along each independent direction, its atoms are relaxed, and the elastic constants are read from the stresses, in the ground state's own method and magnetic order. The moduli are Hill's means for a dense polycrystal at 0 K. They say how a perfect crystal gives at first, and nothing of when it yields or breaks. Our DFT code, VASP or ABINIT gives the forces and stresses, and our own scripts fit the constants to them. Outside our DFT code they also relax the atoms, and they correct VASP's stress for its cutoff."}, "notes": ["VASP strained the relaxed crystal, in optB86b-vdW."], "caution": "Some of these results are doubtful; see the notes after them.", "values": {"bulk_modulus_in_GPa": 152, "shear_modulus_in_GPa": 84, "Young's_modulus_in_GPa": 212}, "structure": {"cell": {"a": 4.137}, "sites": [["Ca", "1a", 0, 0, 0], ["B", "6f", 0.2008, 0.5, 0.5]], "relaxed_in": "optB86b-vdW", "starting_structure": "a measured one from the Crystallography Open Database"}, "notes_on_the_results": {"notes": ["Elastic constants in GPa (atoms relaxed under strains of about 1%): C₁₁ = 438, C₁₂ = 9.2, C₄₄ = 39.3.", "A polycrystal, by Hill's mean: bulk modulus 152 GPa, shear modulus 83.8 GPa, Young's modulus 212 GPa, Poisson's ratio 0.27. The crystal is so anisotropic that the mean is only a rough guide, since Reuss's and Voigt's bounds put the shear modulus between 58.3 and 109 GPa."]}, "run_times": {"this_calculation": ["The learned potential PET-OMat, finite-difference Hessian to precondition DFT's relaxation, 2 runs (7 atoms): 9 to 12 s each on 4 vCPUs (Intel Xeon).", "VASP, optB86b-vdW relaxation in a fixed cell for the elastic constants, 2 runs (7 atoms, 16×16×16 k-mesh, 3 steps): 3.5 to 4.4 min each on 16 vCPUs (AMD EPYC).", "Together these used 2.1 vCPU-hours."]}}